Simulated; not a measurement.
{"formula": "Ag3IF3", "space_group": "C2/m", "property": "relaxed structure and formation energy", "method": {"name": "r²SCAN", "program": "dft", "known_error": "On oxides and halides in our tests, it missed measured formation enthalpies by 0.07 eV per atom and volumes by 1% on average. Its competing phases and elements may have used any of our builds. Put on one zero, their energies agreed within 0.13 meV per atom in nine of ten, but about one magnetic run in fifty ended in another state."}, "notes": ["The values with spin–orbit coupling rest on a further run, with no atom moved. All the others leave it out.", "The hull is built from a list of measured and predicted phases of these elements, in the same method. Most of those were relaxed by a learned potential and then loosely by DFT, which in a few left the potential's cell as it was.", "In our tests the cohesive energies of 22 transition metals missed by 0.4 eV per atom on average, and a compound carries its elements' errors in proportion.", "The states at the Fermi level are averaged over about 0.1 eV.", "A label such as Ag1 counts that element's sites, in the structure's order.", "The formation energy is relative to fcc Ag, solid I₂ and F₂ molecules.", "Our list of phases has no other structure of this formula, so none was compared."], "caution": "Some of these results are doubtful; see the notes after them.", "structure": {"cell": {"a": 13.032, "b": 3.828, "c": 11.866, "beta": 115.76}, "sites": [["Ag", "4i", 0.0017, 0, 0.2805], ["Ag", "4i", 0.2382, 0, 0.1238], ["Ag", "4i", 0.2915, 0, 0.3988], ["I", "4i", 0.3804, 0, 0.8008], ["F", "4i", 0.1522, 0, 0.4802], ["F", "4i", 0.1732, 0, 0.9035], ["F", "4i", 0.4231, 0, 0.3188]], "relaxed_in": "r²SCAN", "before_relaxation": {"source": "a calculated one from the Alexandria database", "space_group": "P-1", "cell": {"a": 3.861, "b": 6.889, "c": 11.221, "alpha": 80.5, "beta": 80.71, "gamma": 73.84}, "sites": [["Ag", "2i", 0.0043, 0.2241, 0.2792], ["Ag", "2i", 0.2331, 0.1495, 0.8776], ["Ag", "2i", 0.2966, 0.3158, 0.6021], ["I", "2i", 0.3838, 0.5433, 0.2008], ["F", "2i", 0.1467, 0.6701, 0.5245], ["F", "2i", 0.1736, 0.0609, 0.0965], ["F", "2i", 0.414, 0.9784, 0.6813]]}}, "values": {"formation_energy_eV_per_atom": -1.001, "energy_above_hull_meV_per_atom": 39, "cohesive_energy_eV_per_atom": 2.79, "band_gap_eV": 0.0, "states_at_fermi_level_per_eV_per_atom": 0.7, "unenhanced_sommerfeld_coefficient_mJ_per_K2_per_mol_of_atoms": 1.64, "density_g_per_cm3": 6.32, "volume_Å3_per_atom": 19.04, "magnetic_order": "none", "formation_energy_with_spin_orbit_eV_per_atom": -0.999, "band_gap_with_spin_orbit_eV": 0.0, "states_at_fermi_level_with_spin_orbit_per_eV_per_atom": 0.68, "dimensions_of_bonding": 3, "is_polar": false, "nearest_neighbours_Å": {"Ag–F": 2.29, "Ag–I": 2.84}, "neighbours": {"Ag1": "4 F (2 at 2.31, 1 at 2.33 and 1 at 2.37 Å) and 2 I at 2.87 Å [AgF₄I₂ octahedron, angles 81 to 112°]", "Ag2": "4 F (2 at 2.33, 1 at 2.37 and 1 at 2.51 Å), 2 I at 2.84 Å and 1 Ag at 3.03 Å", "Ag3": "4 F (1 at 2.29, 2 at 2.31 and 1 at 2.40 Å), 1 Ag at 3.03 Å and 2 I at 3.11 Å [AgF₄I₂ octahedron, angles 76 to 112°]", "I": "6 Ag (2 at 2.84, 2 at 2.87 and 2 at 3.11 Å)", "F1, F2 and F3": "4 Ag at 2.29 to 2.51 Å"}, "lowest_mixture_of_other_formulas": [{"formula": "Ag2IF", "space_group": "P2_1/m", "share_of_atoms": 0.476, "formation_energy_eV_per_atom": -0.752, "structure_is_by_analogy": true}, {"formula": "AgF", "space_group": "P6_3/mmc", "share_of_atoms": 0.381, "formation_energy_eV_per_atom": -1.159, "structure_is_from": "our own calculations"}, {"formula": "IF5", "space_group": "C2/c", "share_of_atoms": 0.143, "formation_energy_eV_per_atom": -1.686, "structure_is_from": "the Materials Project"}], "energy_above_that_mixture_meV_per_atom": 39}, "notes_on_the_results": {"notes": ["DFT reaches this structure both by itself and after a learned potential has taken the relaxation's first steps. No distortion of lower symmetry was looked for, except any that an order of spins or orbitals brings, so the crystal may be unstable against one.", "The crystal's relaxation began in space group P-1 with 14 atoms in the primitive cell, and ended within 0.03 Å of the higher symmetry of space group C2/m.", "Through its 2 I and 4 F, Ag1 shares a face with 1 Ag, edges with 5 Ag, and corners with 9 Ag (Ag–F/I–Ag 118 to 179°). Through its 2 I and 4 F, Ag2 shares a face with 1 Ag, edges with 7 Ag, and corners with 5 Ag (Ag–F/I–Ag 110 to 179°). Through its 2 I and 4 F, Ag3 shares faces with 2 Ag, edges with 4 Ag, and corners with 8 Ag (Ag–F/I–Ag 110 to 124°).", "The AgF in the mixture lies 20 meV per atom below a measured form, which is in space group Fm-3m (COD 9008598).", "No lower state came from starting with parallel or opposed spins.", "By the formula's charges, there are holes on its Ag or its anions, which r²SCAN may spread too far. So the real crystal may have moments or a gap, as most other salts with such holes do in our calculations."]}, "run_times": {"relaxation_and_ground_state": ["The learned potential PET-MAD, first guess at the structure, which DFT may not use (14 atoms): 20 s on 4 vCPUs (Intel Xeon).", "r²SCAN single point, 3 runs (14 atoms): from 27 s (80 k-points, light settings) to 57 s (36 k-points, spin-polarised) on 4 vCPUs (Intel Xeon), summing to 2.3 min.", "r²SCAN single point, 15 runs (14 atoms, 80 k-points, spin-polarised, light settings): 11 to 60 s each on 16 vCPUs (Intel Xeon), summing to 5.9 min.", "r²SCAN relaxation, 6 runs (14 atoms): from 45 s (56 k-points, spin-polarised, 5 steps) to 3.8 min (180 k-points, spin-polarised, 11 steps) on 16 vCPUs (Intel Xeon), summing to 10 min.", "r²SCAN single point with band energies (14 atoms, 180 k-points, bands at 457 k-points): 45 s on 16 vCPUs (Intel Xeon).", "r²SCAN single point with density of states (14 atoms, 80 k-points, 640-point k-mesh for the density of states): 17 s on 16 vCPUs (Intel Xeon).", "r²SCAN+SOC single point with density of states (14 atoms, 80 k-points, 640-point k-mesh for the density of states): 2.9 min on 16 vCPUs (Intel Xeon).", "Together these used 5.5 vCPU-hours."]}}